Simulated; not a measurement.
{"formula": "CuInTe2", "space_group": "I-42d", "property": "relaxed structure and ground state", "method": {"name": "HSEsol", "program": "dft", "in_general": "The crystal is relaxed with density functional theory in a plane-wave PAW code, using HSEsol, a hybrid of PBEsol with a quarter of exact exchange at short range, with spin. DFT starts from a learned potential's guess (PET-MAD or PET-OMat) where that lies near the starting structure, and from the starting structure too where the guess goes far. A few collinear magnetic orders are tried wherever a moment survives, and the relaxation keeps the starting symmetry unless such an order lowers it. All this is at 0 K, for perfectly ordered crystals, without zero-point energy, spin–orbit coupling, a Hubbard U or long-range dispersion forces. Here r²SCAN relaxes each crystal first and searches its magnetic orders. HSEsol then relaxes it again on a coarser k-mesh, and its energy is corrected to the usual mesh by the change that r²SCAN shows between the two. In HSE06, where we tested it, that leaves an error of about 2 meV per atom in an insulator, and up to 20 in a metal. Where both functionals give a crystal no moments and a gap of over 0.15 eV, and r²SCAN shows that the coarser mesh displaces its structure, that is corrected in the same way.", "caveats": ["Spin–orbit coupling, which is left out, may narrow this gap. In our tests on 257 tellurides, pooled over methods from PBE and r²SCAN to hybrids and G₀W₀, it took 0.2 eV off the gap in the median, and up to 0.6.", "HSEsol keeps HSE06's screening length, which HSE06's authors chose partly by its agreement with 13 solids' measured band gaps, and this crystal may have been among them."]}, "values": {"volume_Å3_per_atom": 29.43, "density_g_per_cm3": 6.12, "formation_energy_eV_per_atom": -0.401, "band_gap_eV": 1.05, "least_direct_gap_eV": 1.05, "magnetic_order": "none"}, "structure": {"cell": {"a": 6.17, "c": 12.372}, "sites": [["Cu", "4a", 0, 0, 0], ["In", "4b", 0, 0, 0.5], ["Te", "8d", 0.2201, 0.25, 0.125]], "relaxed_in": "HSEsol", "starting_structure": "a measured one from the Crystallography Open Database", "before_relaxation": {"space_group": "I-42d", "cell": {"a": 6.167, "c": 12.34}, "sites": [["Cu", "4a", 0, 0, 0], ["In", "4b", 0, 0, 0.5], ["Te", "8d", 0.225, 0.25, 0.125]]}}, "measured": ["Measured at an unlisted temperature: a = 6.167 Å and c = 12.340 Å (Hahn et al., Zeitschrift für anorganische und allgemeine Chemie 271, 153, 1953; COD 1542207). The relaxed volume is 0.4% larger. In the measured cell, the relaxed fractional coordinates put every atom within 0.03 Å of its measured place."], "notes_on_the_results": {"notes": ["Relaxed CuInTe₂: space group I-42d, 8 atoms in the primitive cell, 29.43 Å³ per atom, 6.12 g/cm³", "Neighbours: Cu has 4 Te at 2.57 Å [CuTe₄ tetrahedron]. In has 4 Te at 2.78 Å [InTe₄ tetrahedron]. Te has 2 Cu at 2.57 Å and 2 In at 2.78 Å.", "Formation energy: −0.401 eV per atom, from fcc Cu (space group Fm-3m), tetragonal In (space group I4/mmm) and trigonal Te (space group P3_121).", "Magnetism: no moments. No lower state with moments came from a search in r²SCAN, or from a start with high spins in HSEsol.", "r²SCAN had relaxed the crystal to 30.31 Å³ per atom.", "Band gap (HSEsol): 1.05 eV, direct, at Γ. Spin–orbit coupling, which is left out, may narrow this gap. In our tests on 257 tellurides, pooled over methods from PBE and r²SCAN to hybrids and G₀W₀, it took 0.2 eV off the gap in the median, and up to 0.6. On this structure r²SCAN's gap is 0.60 eV, and direct."]}, "run_times": {"this_calculation": ["r²SCAN single point, 5 runs (8 atoms): from 5 s (32 k-points) to 28 s (36 k-points, spin-polarised) on 4 vCPUs (Intel Xeon), summing to 81 s.", "r²SCAN relaxation (8 atoms, 75 k-points, 4 steps): 31 s on 16 vCPUs (Intel Xeon).", "HSEsol single point, 5 runs (8 atoms): from 31 s (32 k-points) to 2.7 min (32 k-points, spin-polarised) on 16 vCPUs, summing to 6.0 min.", "PBEsol+U single point (8 atoms, 16 k-points, spin-polarised): 7 s on 4 vCPUs (Intel Xeon).", "HSEsol relaxation (8 atoms, 32 k-points, 5 steps): 2.1 min on 16 vCPUs (Intel Xeon).", "r²SCAN single point with band energies, 2 runs (8 atoms, 5×5×5 k-mesh): 11 s (bands at 3 k-points) and 27 s (bands at 61 k-points) on 4 vCPUs (Intel Xeon).", "HSEsol single point with band energies (8 atoms, 75 k-points, bands at 1 k-point): 42 s on 16 vCPUs (Intel Xeon).", "Together these used 2.6 vCPU-hours."]}}